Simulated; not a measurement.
{"formula": "GaS", "space_group": "R3m", "property": "Raman spectrum", "method": {"name": "harmonic modes at Γ, from force constants by displacements in r²SCAN+rVV10, and Born charges and Raman tensors by perturbation theory in r²SCAN, with Placzek's formula for a powder's areas at 532 nm and 300 K, off resonance", "program": "The DFT code, with our own scripts for the modes, their symmetries and their areas", "known_error": "In our tests on 40 insulators, half of 110 measured Raman lines were met within 1.4%, and nine in ten within 7%; the line of largest area was the one that is measured strongest in 8 of 10 crystals (whose spectra we took from memory), and no efficiency was set against a measured one."}, "notes": ["Strongest means of largest area. Widths aren't calculated, and a narrow line may stand taller.", "Only a few kinds of bond are examined in naming a mode's motion, so it may also stretch others.", "Polar modes are given at their transverse frequencies, with only the Raman area that is scattered within about 15 cm⁻¹ of those. Their longitudinal and oblique waves scatter at other frequencies, and are left out of the lines, the total and the shares.", "The remaining notes are on the crystal's structure and ground state.", "The gap in r²SCAN+rVV10 is typically 20 to 30% too narrow, by our tests."], "caution": "Some of these results are doubtful; see the notes after them.", "values": {"lines_allowed_by_symmetry": 6, "strongest_line_cm-1": 189, "strongest_line_percent_of_area": 59, "strongest_line_efficiency_1e-9_per_cm_per_sr": 1900, "total_efficiency_1e-9_per_cm_per_sr": 3300, "lines": [{"frequency_cm-1": 75, "symmetry": "E", "area_percent_of_strongest": 24, "kinetic_energy_and_motion": "Ga 72%, S 28%"}, {"frequency_cm-1": 189, "symmetry": "A1", "area_percent_of_strongest": 100, "kinetic_energy_and_motion": "S 52%, Ga 48%"}, {"frequency_cm-1": 293, "symmetry": "E", "area_percent_of_strongest": 6, "kinetic_energy_and_motion": "S 72%, Ga 28%; stretches Ga–S"}, {"frequency_cm-1": 296, "symmetry": "E", "area_percent_of_strongest": "<1", "kinetic_energy_and_motion": "S 69%, Ga 31%; stretches Ga–S"}, {"frequency_cm-1": 322, "symmetry": "A1", "area_percent_of_strongest": "<1", "kinetic_energy_and_motion": "S 68%, Ga 32%"}, {"frequency_cm-1": 366, "symmetry": "A1", "area_percent_of_strongest": 40, "kinetic_energy_and_motion": "Ga 52%, S 48%"}], "optical_modes_by_where_symmetry_allows_them": {"Raman and infrared": "3A1 + 3E"}, "mean_electronic_permittivity": 5.9}, "measured": ["Measured on GaS (hexagonal, P63/mmc): electronic permittivity 5.3 (along c).", "Measured on GaS (hexagonal, P63/mmc): electronic permittivity 6.7 (in the basal plane)."], "structure": {"cell": {"a": 3.58, "c": 23.282}, "sites": [["Ga", "3a", 0, 0, 0], ["Ga", "3a", 0, 0, 0.1047], ["S", "3a", 0, 0, 0.2874], ["S", "3a", 0, 0, 0.484]], "relaxed_in": "r²SCAN+rVV10", "starting_structure": "a calculated one from the Alexandria database"}, "ground_state": {"method": "r²SCAN+rVV10", "program": "dft", "energy_above_hull_meV_per_atom": 0, "magnetic_order": "none"}, "notes_on_the_results": {"notes": ["In the vibration at 189 cm⁻¹, with the largest move of an atom taken as 0.1 Å, the first-order changes of length include +0.02 Å for Ga–S (2.33 Å long) and +0.13 Å for Ga–Ga (2.44 Å long).", "For the three strongest lines, the sites with at least 15% of the kinetic energy are: S2 (26%), S1 (26%), Ga1 (24%) and Ga2 (24%) in the A1 line at 189 cm⁻¹; Ga1 (26%), Ga2 (26%), S1 (24%) and S2 (23%) in the A1 line at 366 cm⁻¹; Ga1 (36%) and Ga2 (36%) in the E line at 75 cm⁻¹. An element's sites are numbered in the structure's order.", "With a least direct gap of only 2.21 eV in r²SCAN+rVV10, the Raman strengths are rough, and in our test a gap of 1.2 eV gave ZnO the wrong strongest line. They grow fast as a gap narrows, so any error in the gap shows in them, and a laser of 2.33 eV that is near the real gap, or above it, gives other strengths, by resonance.", "A separate calculation of its harmonic spectrum, by frozen waves, found no imaginary mode at its own wavevectors."]}, "run_times": {"this_property": ["r²SCAN+rVV10 finite-difference Γ-point phonons with their ground state (4 atoms, 242 k-points): 13 s on 16 vCPUs (AMD EPYC).", "r²SCAN DFPT permittivity and Born charges with their ground state (4 atoms, 242 k-points, 512-point k-mesh for the density and further k-points of its own for the field's response): 40 s on 4 vCPUs (AMD EPYC).", "r²SCAN DFPT Raman tensors and χ⁽²⁾ with their ground state (4 atoms, 100 k-points, 1,372-point k-mesh for the density and further k-points of its own for the field's response): 60 s on 16 vCPUs (AMD EPYC).", "Together these used 22 vCPU-minutes."]}}